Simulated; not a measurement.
{"formula": "C3H10CuO8", "space_group": "P-1", "property": "effective masses", "method": {"name": "r²SCAN+rVV10 without spin–orbit coupling or phonons, as the bare bands' conductivity masses, averaged over each edge's carriers at 300 K", "program": "The DFT code and BoltzTraP2 26.3.1"}, "notes": ["A carrier's mass is the harmonic mean over directions.", "The distance to the next band is the least at one k-point, among the states within 0.1 eV of the edge.", "A density-of-states mass is that of one band with both spins which would hold as many carriers.", "The moments are held in their order, which a real crystal may have lost at 300 K. Another order, even of nearly the same energy, can halve or double a heavy mass.", "Values are capped at 50 mₑ. A heavier mass is only rough, and the interpolation's noise can make it far too light.", "Coordinates of k are in the reciprocal axes of the conventional cell.", "The remaining notes are on the crystal's structure and ground state.", "r²SCAN binds monovalent Cu in oxides too weakly against divalent Cu and the metal, by about 0.1 eV for each Cu atom in our test against measurement. So it makes Cu₂O unstable against CuO and Cu, though the real one is stable.", "Without a U, the gap in r²SCAN+rVV10 of a compound with moments on an open d shell can be several times too narrow.", "r²SCAN+rVV10 can choose the wrong magnetic order, or give one to a crystal that really has none."], "caution": "Some of these results are doubtful; see the notes after them.", "structure": {"cell": {"a": 5.136, "b": 7.531, "c": 9.948, "alpha": 106.36, "beta": 98.28, "gamma": 94.01}, "sites": [["Cu", "1a", 0, 0, 0], ["Cu", "1b", 0, 0, 0.5], ["H", "2i", 0.1557, 0.5445, 0.291], ["H", "2i", 0.2276, 0.9867, 0.7328], ["H", "2i", 0.2445, 0.9663, 0.2901], ["H", "2i", 0.265, 0.4593, 0.1288], ["H", "2i", 0.2627, 0.2781, 0.8765], ["H", "2i", 0.3159, 0.8088, 0.6267], ["H", "2i", 0.3098, 0.3592, 0.688], ["H", "2i", 0.3646, 0.33, 0.5324], ["H", "2i", 0.3887, 0.841, 0.3761], ["H", "2i", 0.4707, 0.1691, 0.9395], ["C", "2i", 0.1353, 0.6308, 0.8769], ["C", "2i", 0.1457, 0.42, 0.2016], ["C", "2i", 0.2887, 0.2759, 0.2512], ["O", "2i", 0.1691, 0.8884, 0.6399], ["O", "2i", 0.2108, 0.7941, 0.9612], ["O", "2i", 0.2191, 0.8915, 0.3551], ["O", "2i", 0.248, 0.1045, 0.1778], ["O", "2i", 0.2874, 0.5068, 0.8608], ["O", "2i", 0.2906, 0.1542, 0.8848], ["O", "2i", 0.3342, 0.2645, 0.6016], ["O", "2i", 0.4549, 0.3319, 0.3635]], "relaxed_in": "r²SCAN+rVV10", "starting_structure": "a measured one from the Crystallography Open Database"}, "values": {"electron_mass_mₑ": "over 50", "electron_masses_by_direction_mₑ": {"at 2° from a": 49, "at 4° from [01−1]": "over 50", "at 23° from [011]": "over 50"}, "electron_density_of_states_mass_mₑ": 14, "effective_density_of_conduction_states_at_300_K_per_cm3": 1.3e+21, "conduction_bottom_at": "zone-boundary point k = (0, 0.5, −0.5)", "distance_to_the_next_conduction_band_of_its_spin_eV": 0.39, "distance_to_the_conduction_bottom_of_the_other_spin_eV": 2.96, "hole_mass_mₑ": 19, "hole_masses_by_direction_mₑ": {"at 5° from b": 11, "at 9° from a": 15, "normal to the ab plane": "over 50"}, "hole_density_of_states_mass_mₑ": 7.5, "effective_density_of_valence_states_at_300_K_per_cm3": 5.1e+20, "valence_top_at": "zone-boundary point k = (0, 0, 0.5)", "distance_to_the_next_valence_band_of_its_spin_eV": 0.22, "distance_to_the_valence_top_of_the_other_spin_eV": 0.28}, "ground_state": {"method": "r²SCAN+rVV10", "program": "dft", "energy_above_hull_meV_per_atom": 52, "magnetic_order": "ferromagnetic", "kind_of_order_is_decided_in_this_method": false}, "notes_on_the_results": {"notes": ["The conduction band comes within 0.02 eV of its bottom at the zone-boundary point k = (0, 0, 0.5) too.", "Electrons, whose edge lies at the zone-boundary point k = (0, 0.5, −0.5): 49.3 mₑ at 2° from a, 870 at 4° from [01−1] and 1700 at 23° from [011], with a harmonic mean of 140. Their band comes within 0.02 eV of that edge at the zone-boundary point k = (0, 0, 0.5), where the gap counts as direct. Their density-of-states mass, that of one band with both spins which would hold as many carriers as all their valleys do, is 14.1 mₑ. At the edge's own wavevector, the next band of its spin lies 0.45 eV higher. Among the states within 0.1 eV of the edge, that vertical distance falls to about 0.39 eV. The other spin's edge lies about 2.96 eV higher.", "Holes, whose edge lies at the zone-boundary point k = (0, 0, 0.5): 10.6 mₑ at 5° from b, 15.4 at 9° from a and 680 normal to the ab plane, with a harmonic mean of 18.7. Their density-of-states mass, that of one band with both spins which would hold as many carriers as all their valleys do, is 7.46 mₑ. At the edge's own wavevector, the next band of its spin lies 0.27 eV lower. Among the states within 0.1 eV of the edge, that vertical distance falls to about 0.22 eV. The other spin's edge lies about 0.28 eV lower.", "HSE06 puts the valence top at zone-boundary point k = (0, 0.5, 0), so the holes' masses may differ from these.", "The gap of these bands, 1.39 eV, is well under HSE06's, 4.23, but HSE06 can overstate the gaps of such compounds, so either may be the nearer.", "The remaining notes are on the crystal's structure and ground state.", "The magnetic order is undecided, since the lowest states are too close to rank with confidence."], "on_the_method": {"known_error": "We have no test on magnets or on crystals of molecules or on bands as narrow as its electrons' and holes', whose masses depend strongly on the functional, and whose real carriers often hop as small polarons."}}, "run_times": {"this_property": ["r²SCAN+rVV10 single point with band energies, 4 runs (44 atoms, 128 k-points, spin-polarised): from 36 s (bands at 36 k-points) to 90 s (bands at 320 k-points) on 16 vCPUs, summing to 4.1 min.", "BoltzTraP2, band interpolation and Boltzmann transport (44 atoms, 5 bands, 82 irreducible k-points): 4 s on 4 vCPUs (AMD EPYC).", "Together these used 66 vCPU-minutes."]}}